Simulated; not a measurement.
{"formula": "LaSc2Pd9", "space_group": "P4/mmm", "property": "optical response and colour of a metal", "method": {"name": "r²SCAN", "program": "dft", "known_error": "In our tests on 21 metals, its reflectance near 633 nm missed the measured one by 4 percentage points in the median, but by 19 to 28 in copper, TiN and AuAl₂, and in an earlier test by 38 in VN."}, "notes": ["The spectrum is that of independent particles, without local fields or spin–orbit coupling. The free electrons' damping isn't calculated, but taken as 0.1 eV. The transitions between bands are smeared by 0.1 eV, and their lifetimes, which would smooth peaks and dips, are left out.", "A reflectance is a flat surface's at normal incidence, and the colour is that of its mirror reflection in daylight. They and ε are means over polarisations. The film is free-standing and has that mean ε, and the sunlight is AM1.5G. The sphere is far smaller than the wavelength, and a value for a range is a mean over photon energy.", "r²SCAN misplaces the f levels of La, so the transitions from or to them are unreliable.", "The lowest plasmon is taken as the first energy at which ε₁ rises through zero with an ε₂ under 2, or under 5 if that zero is sharp. The strongest peak of energy loss can lie far higher. Over 8 eV ε₁ often grazes zero, so the plasmon can be many eV wide, and another zero could have counted. Its energy hasn't been tested against measurement."], "values": {"unscreened_plasma_energy_of_free_electrons_eV": 3.96, "least_unscreened_plasma_energy_over_polarisations_eV": 3.53, "polarisation_of_plasmon_and_onset": "across c", "lowest_plasmon_eV": 9.65, "interband_onset_eV": null, "reflectance_percent": {"450 nm": 61, "550 nm": 57, "633 nm": 51, "650 nm": 50}, "permittivity_at_633_nm": {"ε1": 23, "ε2": 20}, "interband_ε2": {"0.5 eV": 25, "0.75 eV": 6.3, "1 eV": 4.3, "1.25 eV": 8.9, "1.5 eV": 13, "2 eV": 22, "3 eV": 16, "5 eV": 9.0}, "colour_CIELAB": {"L*": 80, "a*": -3, "b*": -4, "C*": 5}, "sunlight_absorbed_by_an_opaque_piece_percent": 49, "daylight_through_a_10_nm_film_percent": 13, "width_of_hyperbolic_range_eV": 0.0, "absorption_of_a_small_sphere_in_water_um2_per_um3": {"400 to 700 nm": 9.1, "700 to 1350 nm": 4.3}, "mean_interband_ε2_from_800_to_2500_nm": 9.1}, "structure": {"cell": {"a": 4.068, "c": 12.06}, "sites": [["La", "1a", 0, 0, 0], ["Sc", "2g", 0, 0, 0.3412], ["Pd", "1c", 0.5, 0.5, 0], ["Pd", "2e", 0, 0.5, 0.5], ["Pd", "2h", 0.5, 0.5, 0.3391], ["Pd", "4i", 0, 0.5, 0.1808]], "relaxed_in": "r²SCAN", "starting_structure": "a calculated one from the Alexandria database"}, "ground_state": {"method": "r²SCAN", "program": "dft", "energy_above_hull_meV_per_atom": 11, "magnetic_order": "none"}, "notes_on_the_results": {"notes": ["The free electrons' plasma energy is 3.96 eV (4.2 across c and 3.5 along c). The plasmon is given for light polarised across c, where the crystal conducts best. That polarisation's ε₁ first rises through zero at 0.92 eV, but with an ε₂ of 6.1 that is too damped to count as a plasmon. The lowest zero that is sharp, or has little loss, is the plasmon at 9.65 eV.", "Up to 8 eV, the mean ε₂ of the transitions between bands has local peaks of 34 at 2.4 eV and 17 at 3.8 eV. For light polarised across c, the ε₂ of the transitions between bands is already over 1 at 0.3 eV, the lowest energy that is looked at, so no onset is given. A clear window, in which it stays under 1 just above the plasmon, is looked for only where the plasmon lies under 5 eV.", "Between 0.5 and 5 eV, a small sphere of it in water absorbs with its most prominent peak at 0.89 eV, where its cross-section for each volume is 14 μm² per μm³ and ε is −2.0 + 6.4i for the polarisation that absorbs most. By 5 eV that cross-section has risen further, to 58. The sphere's plasmon needs ε₁ near −3.5 and a small ε₂.", "From 3.19 eV to 3.36 eV, ε₁ is negative for one polarisation and positive for another. But to count as hyperbolic it has to be larger in size than ε₂ in both, and no such range is 0.05 eV wide. Within that stretch it comes nearest at 3.29 eV, where ε is −1.6 + 13i across c and 1.6 + 13i along c."]}, "run_times": {"this_property": ["r²SCAN single point with independent-particle optics (12 atoms, 288 k-points, 226 bands, k·p interpolation between the k-points): 5.2 min on 4 vCPUs (AMD EPYC)."]}}